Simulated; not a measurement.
{"material": "amorphous SiO₂/largely crystalline HfO₂ with an oxide layer of 75% Rb and 25% Ta", "family": "dipole layers between amorphous silica and largely crystalline hafnia", "design": {"dopant": "Ta", "codopant": "Rb", "share": 75}, "added_cations_1e14_per_cm2": {"Rb": 5.44, "Ta": 1.81}, "method": "Learned potentials made this structure. NEP89 quenched the two films, and PET-MAD relaxed them, and then, with every mass set to 25 u, melted the middle of the stack at 5000 K, held it at 3200 K for 4.5 ps, cooled it to 1400 K in 9 ps and then to 100 K, and relaxed it. r²SCAN at 500 eV (PAW, Γ point, dipole correction) then relaxed it for up to 12 steps, towards 0.12 eV/Å. Atoms tagged 0 stayed where the potentials put them, and those tagged 2 moved as one body. The undoped stacks' and crystalline oxides' values were calculated beforehand in the DFT code, with the same PAW files. A threshold shift is the vacuum step of a blank, which is the same stack with a layer of HfO₂, less this stack's.", "check_against_measurements": "This method missed its check: for six elements, differences between mean shifts were 0.32 V off, where 0.25 was allowed and predicting no change gives 0.44. That supports a large change's direction, and not its size. The other quantities are unchecked. No measured shift was compared for Rb.", "limits": "There is no silicon channel, gate metal or fixed charge, and the layer was put at the interface by hand. The potentials have no explicit long-range electrostatics. PET-MAD's energies favour large dipoles more than r²SCAN's do, so it probably exaggerates differences between layers. The slab's free faces can set its gap. The melt's height is fixed by an assumed volume for each oxide, which the added thickness mostly repeats.", "note": "This is one small glass. Its step scatters from glass to glass by 0.6 to 1.2 V, depending on the layer, so only the mean of many is a prediction. A state's shares are as the DFT code divides it among the atoms, and another division would give other shares.", "zero_of_the_shifts": "The blank only adds HfO₂ to HfO₂, which should shift nothing, yet its vacuum step lies 0.26 ± 0.05 V from that of the stack with no layer, for an unknown cause. So the zero of these shifts is unsure by about that much, and those from the blank were mostly more negative than the measured ones.", "threshold_shift_of_all_cells_V": {"mean": -1.514, "standard_error": 0.102, "cells": 122, "mean_from_the_stack_with_no_layer": -1.242}, "r2SCAN": {"vacuum_step_hafnia_less_silica_eV": -0.264, "slab_gap_eV": 4.298, "highest_filled_state_shares": {"O": 0.93, "Si": 0.05, "Hf": 0.0, "Rb": 0.01, "Ta": 0.0}, "lowest_empty_state_shares": {"O": 0.55, "Si": 0.07, "Hf": 0.14, "Rb": 0.21, "Ta": 0.03}, "threshold_shift_V": -1.426, "largest_force_left_eV_per_angstrom": 0.106, "dopants": {"Rb": {"effective_coordination_number": 4.88, "oxygen_bond_angstrom": 2.933, "share_of_its_oxygens_on_Si": 0.75, "share_of_its_oxygens_on_Hf": 0.21}, "Ta": {"effective_coordination_number": 4.22, "oxygen_bond_angstrom": 1.89, "share_of_its_oxygens_on_Si": 0.25, "share_of_its_oxygens_on_Hf": 0.38}}, "Si_O_Si_bridges": 44, "oxygens_on_one_Si": 8, "O_O_bonds": 0}, "structure_from_the_learned_potentials": {"cell_angstrom": [10.5, 10.5, 30.0], "elements": "O O O O O O O O O Si O O Si Si O Si Si Si O O O O O O O Si O O O O O Si O O O O O O O O O O Si Si Si O Si O O O Si O O O Si Si O O Si Si Si O Si O Si Si O O Si O Si Si O Hf O O O O O O O Hf Hf O O O Hf Hf O Hf O O O Hf Hf O Hf O O O Hf O O O O O O Hf O O O O Hf O O Hf O Hf Hf O O O O Hf O Hf O O O O O Hf O Hf Hf O Hf Hf O Hf O Hf O O O Rb Ta O O Ta O O O Rb O Rb Rb Rb O Rb", "tags": "1001000100101011101011011101100011011110001100100000001011101111101100002221211212211121211222111111121212112122211111221221121112222212212221221111111111111111", "positions_angstrom": [[1.941, 1.688, 10.862], [7.977, 2.748, 7.123], [0.426, 9.484, 7.705], [2.755, 10.222, 12.514], [2.584, 2.646, 5.995], [4.185, 0.449, 6.456], [9.515, 9.741, 5.518], [1.664, 5.753, 10.154], [2.039, 4.202, 8.022], [7.746, 1.691, 8.318], [9.754, 3.821, 18.86], [6.371, 1.012, 7.862], [2.542, 0.772, 9.662], [0.568, 9.525, 6.079], [5.387, 3.967, 13.725], [5.318, 5.081, 9.992], [1.715, 6.187, 11.751], [9.56, 9.828, 8.493], [6.445, 0.018, 10.405], [1.297, 8.131, 5.581], [8.468, 6.1, 10.41], [4.156, 0.793, 9.797], [8.597, 4.931, 5.881], [7.511, 8.43, 11.202], [7.659, 2.21, 9.869], [2.42, 1.368, 12.451], [0.085, 3.268, 6.493], [8.069, 6.59, 12.872], [5.919, 6.278, 11.02], [8.351, 9.051, 7.737], [9.152, 0.88, 8.323], [5.559, 10.349, 7.114], [3.867, 2.072, 12.678], [0.099, 6.335, 12.07], [2.138, 6.81, 7.757], [2.101, 9.734, 10.022], [9.655, 9.423, 10.042], [6.431, 2.098, 12.215], [2.457, 5.19, 12.675], [9.245, 4.48, 8.465], [2.243, 1.184, 8.148], [7.773, 6.522, 7.832], [7.397, 6.83, 11.397], [2.853, 9.102, 11.334], [9.147, 3.828, 6.957], [1.614, 5.299, 5.698], [5.099, 3.132, 12.445], [8.038, 7.598, 5.496], [1.598, 0.23, 5.746], [6.657, 4.666, 9.092], [1.607, 3.85, 6.503], [4.051, 5.562, 9.015], [10.165, 6.702, 6.861], [6.602, 9.758, 5.975], [7.185, 1.255, 11.1], [1.216, 6.734, 6.422], [1.327, 1.715, 13.516], [5.723, 5.367, 17.092], [5.066, 9.948, 9.843], [2.69, 1.112, 6.578], [6.675, 4.068, 17.137], [2.258, 7.737, 11.864], [8.804, 9.405, 11.413], [4.412, 8.888, 10.877], [9.64, 7.147, 13.063], [8.066, 5.465, 9.013], [4.896, 3.864, 10.965], [8.438, 0.454, 11.822], [8.619, 6.443, 6.46], [5.19, 9.317, 8.346], [2.451, 5.576, 8.77], [8.099, 9.102, 6.126], [5.504, 3.975, 22.687], [4.035, 7.476, 24.074], [2.739, 2.229, 24.449], [6.902, 0.449, 18.952], [5.181, 9.225, 24.5], [6.91, 5.736, 20.806], [0.207, 5.589, 16.947], [8.034, 3.977, 22.497], [4.332, 7.483, 18.778], [6.621, 5.725, 22.978], [1.37, 2.228, 22.974], [1.64, 2.191, 20.866], [7.923, 6.896, 15.968], [1.382, 7.504, 18.9], [1.372, 9.227, 22.972], [0.52, 5.512, 18.97], [10.433, 2.225, 24.501], [3.04, 0.444, 20.339], [9.901, 4.349, 14.384], [2.74, 9.23, 24.447], [2.738, 5.732, 24.448], [4.035, 0.475, 24.077], [8.333, 4.021, 20.368], [4.401, 0.477, 18.69], [3.105, 3.95, 20.399], [6.896, 7.481, 18.848], [4.566, 3.953, 19.006], [4.104, 5.78, 20.632], [5.57, 9.246, 19.068], [2.785, 7.477, 22.49], [1.611, 9.24, 20.841], [5.18, 5.725, 24.5], [4.106, 9.22, 20.559], [7.989, 5.728, 24.453], [4.15, 2.129, 20.62], [5.606, 2.131, 19.11], [0.254, 3.978, 22.688], [9.667, 0.554, 18.86], [0.256, 7.478, 22.687], [10.433, 9.227, 24.5], [9.286, 7.477, 24.08], [1.632, 0.446, 18.839], [6.903, 2.308, 20.767], [5.527, 5.822, 19.126], [10.098, 7.067, 14.583], [0.321, 9.322, 19.243], [4.034, 3.975, 24.078], [8.035, 0.477, 22.495], [9.42, 2.239, 20.754], [7.991, 2.229, 24.454], [8.036, 7.476, 22.495], [0.365, 2.18, 19.323], [9.432, 9.236, 20.708], [6.622, 2.227, 22.98], [8.017, 4.219, 16.26], [7.091, 4.076, 18.774], [6.854, 9.202, 20.805], [2.784, 0.478, 22.491], [5.507, 0.477, 22.688], [9.287, 0.476, 24.078], [0.256, 0.477, 22.684], [1.37, 5.729, 22.974], [2.939, 7.471, 20.326], [5.181, 2.226, 24.504], [6.623, 9.227, 22.977], [8.261, 0.508, 20.398], [5.509, 7.476, 22.686], [9.285, 3.976, 24.081], [7.99, 9.23, 24.452], [8.227, 7.554, 20.356], [2.782, 3.977, 22.493], [10.432, 5.727, 24.502], [1.762, 3.844, 18.843], [8.375, 1.955, 14.671], [7.908, 8.471, 16.956], [9.66, 8.744, 12.616], [8.725, 9.712, 15.957], [9.386, 5.508, 15.652], [9.421, 5.894, 20.204], [1.623, 5.658, 20.77], [6.002, 2.594, 17.062], [10.319, 3.5, 11.61], [6.125, 9.136, 17.032], [2.285, 3.958, 14.984], [4.82, 0.689, 15.591], [0.753, 9.71, 14.861], [9.254, 8.204, 18.391], [5.332, 6.45, 14.517]]}, "structure_after_r2SCAN": {"cell_angstrom": [10.5, 10.5, 30.0], "elements": "O O O O O O O O O Si O O Si Si O Si Si Si O O O O O O O Si O O O O O Si O O O O O O O O O O Si Si Si O Si O O O Si O O O Si Si O O Si Si Si O Si O Si Si O O Si O Si Si O Hf O O O O O O O Hf Hf O O O Hf Hf O Hf O O O Hf Hf O Hf O O O Hf O O O O O O Hf O O O O Hf O O Hf O Hf Hf O O O O Hf O Hf O O O O O Hf O Hf Hf O Hf Hf O Hf O Hf O O O Rb Ta O O Ta O O O Rb O Rb Rb Rb O Rb", "tags": "1001000100101011101011011101100011011110001100100000001011101111101100002221211212211121211222111111121212112122211111221221121112222212212221221111111111111111", "positions_angstrom": [[1.896, 1.71, 10.856], [7.977, 2.748, 7.123], [0.426, 9.484, 7.705], [2.685, 10.249, 12.504], [2.584, 2.646, 5.995], [4.185, 0.449, 6.456], [9.515, 9.741, 5.518], [1.671, 5.745, 10.168], [2.039, 4.202, 8.022], [7.746, 1.691, 8.318], [8.992, 4.003, 18.815], [6.371, 1.012, 7.862], [2.515, 0.788, 9.67], [0.568, 9.525, 6.079], [5.455, 3.947, 13.663], [5.31, 5.069, 9.979], [1.706, 6.182, 11.768], [9.56, 9.828, 8.493], [6.43, -0.01, 10.372], [1.297, 8.131, 5.581], [8.463, 6.106, 10.404], [4.131, 0.794, 9.803], [8.597, 4.931, 5.881], [7.479, 8.416, 11.173], [7.652, 2.199, 9.868], [2.376, 1.399, 12.447], [0.085, 3.268, 6.493], [8.024, 6.564, 12.841], [5.895, 6.268, 10.998], [8.351, 9.051, 7.737], [9.152, 0.88, 8.323], [5.559, 10.349, 7.114], [3.832, 2.082, 12.642], [0.1, 6.276, 12.161], [2.138, 6.81, 7.757], [2.06, 9.753, 10.012], [9.644, 9.404, 10.032], [6.369, 2.045, 12.168], [2.494, 5.241, 12.72], [9.245, 4.48, 8.465], [2.243, 1.184, 8.148], [7.773, 6.522, 7.832], [7.368, 6.82, 11.378], [2.791, 9.12, 11.334], [9.147, 3.828, 6.957], [1.614, 5.299, 5.698], [5.076, 3.115, 12.404], [8.038, 7.598, 5.496], [1.598, 0.23, 5.746], [6.657, 4.666, 9.092], [1.607, 3.85, 6.503], [4.051, 5.562, 9.015], [10.165, 6.702, 6.861], [6.602, 9.758, 5.975], [7.163, 1.221, 11.078], [1.216, 6.734, 6.422], [1.312, 1.776, 13.534], [4.992, 5.546, 16.946], [5.03, 9.942, 9.843], [2.69, 1.112, 6.578], [5.973, 4.27, 17.04], [2.201, 7.749, 11.847], [8.776, 9.379, 11.391], [4.357, 8.901, 10.882], [9.585, 7.123, 13.075], [8.066, 5.465, 9.013], [4.876, 3.842, 10.925], [8.412, 0.425, 11.806], [8.619, 6.443, 6.46], [5.19, 9.317, 8.346], [2.451, 5.576, 8.77], [8.099, 9.102, 6.126], [4.747, 4.155, 22.592], [3.277, 7.655, 23.98], [1.982, 2.408, 24.355], [6.159, 0.63, 18.848], [4.424, 9.405, 24.405], [6.142, 5.92, 20.707], [-0.486, 5.701, 16.939], [7.276, 4.156, 22.402], [3.592, 7.671, 18.664], [5.864, 5.905, 22.883], [0.613, 2.408, 22.88], [0.898, 2.36, 20.774], [7.361, 7.09, 15.743], [0.639, 7.668, 18.844], [0.614, 9.407, 22.878], [-0.238, 5.689, 18.955], [9.675, 2.405, 24.406], [2.293, 0.622, 20.236], [9.379, 4.385, 14.418], [1.982, 9.41, 24.352], [1.98, 5.911, 24.354], [3.277, 0.655, 23.982], [7.565, 4.198, 20.289], [3.658, 0.653, 18.567], [2.364, 4.126, 20.305], [6.171, 7.638, 18.721], [3.808, 4.129, 18.886], [3.363, 5.962, 20.512], [4.835, 9.418, 18.947], [2.027, 7.657, 22.395], [0.87, 9.431, 20.745], [4.422, 5.904, 24.405], [3.371, 9.405, 20.445], [7.231, 5.908, 24.359], [3.411, 2.305, 20.511], [4.857, 2.308, 19.002], [-0.503, 4.157, 22.593], [8.913, 0.726, 18.786], [-0.502, 7.657, 22.592], [9.675, 9.407, 24.405], [8.528, 7.656, 23.985], [0.879, 0.622, 18.737], [6.148, 2.5, 20.651], [4.781, 5.999, 19.008], [9.85, 7.113, 14.634], [-0.426, 9.493, 19.162], [3.276, 4.154, 23.983], [7.277, 0.656, 22.401], [8.666, 2.405, 20.683], [7.233, 2.408, 24.36], [7.278, 7.655, 22.401], [-0.398, 2.358, 19.259], [8.68, 9.399, 20.614], [5.864, 2.407, 22.885], [7.361, 4.442, 16.235], [6.339, 4.308, 18.679], [6.099, 9.37, 20.69], [2.027, 0.657, 22.396], [4.749, 0.657, 22.593], [8.53, 0.655, 23.984], [-0.502, 0.656, 22.589], [0.612, 5.908, 22.879], [2.209, 7.66, 20.232], [4.424, 2.406, 24.41], [5.865, 9.406, 22.882], [7.51, 0.679, 20.305], [4.751, 7.656, 22.592], [8.527, 4.156, 23.987], [7.233, 9.409, 24.358], [7.464, 7.725, 20.272], [2.024, 4.157, 22.398], [9.674, 5.907, 24.408], [1.003, 4.021, 18.779], [7.578, 2.106, 14.86], [7.226, 8.608, 16.828], [9.642, 8.702, 12.572], [8.065, 9.878, 15.878], [8.788, 5.629, 15.581], [8.663, 6.075, 20.166], [0.887, 5.832, 20.701], [5.321, 2.786, 16.953], [10.149, 3.446, 11.814], [5.446, 9.281, 16.904], [1.769, 4.185, 15.127], [4.11, 0.798, 15.54], [0.161, 9.974, 14.897], [8.531, 8.357, 18.285], [4.799, 6.439, 14.211]]}, "run_times": ["melt and quench of 2 cells with the learned potential PET-MAD, 64 runs (160 atoms): 2,483 to 6,581 s each on 4 vCPUs (AMD EPYC, Intel Xeon).", "r²SCAN relaxation, 122 runs (160 atoms): 119 to 1,539 s each on 16 vCPUs (AMD EPYC, Intel Xeon).", "HSE06 single point, 3 runs (160 atoms): 380 to 467 s each on 16 vCPUs (AMD EPYC)."]}